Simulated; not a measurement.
{"formula": "Nb5Ru6Al", "space_group": "Immm", "property": "relaxed structure and formation energy", "method": {"name": "r²SCAN", "program": "dft", "known_error": "On alloys and other crystals with few anions or none in our tests, it missed measured formation enthalpies by 0.05 eV per atom and volumes by 1.5% on average. Its competing phases and elements may have used any of our builds. Put on one zero, their energies agreed within 0.13 meV per atom in nine of ten, but about one magnetic run in fifty ended in another state."}, "notes": ["A learned potential took the relaxation's first steps, and DFT finished it. No distortion of lower symmetry was looked for, except any that an order of spins or orbitals brings, so the crystal may be unstable against one.", "The hull is built from a list of measured and predicted phases of these elements, in the same method. Most of those were relaxed by a learned potential and then loosely by DFT, which in a few left the potential's cell as it was.", "In our tests the cohesive energies of 22 transition metals missed by 0.4 eV per atom on average, and a compound carries its elements' errors in proportion.", "The states at the Fermi level are averaged over about 0.1 eV.", "A label such as Nb1 counts that element's sites, in the structure's order.", "The formation energy is relative to bcc Nb, hcp Ru and fcc Al.", "Our list of phases has no other structure of this formula, so none was compared."], "structure": {"cell": {"a": 4.412, "b": 6.122, "c": 13.652}, "sites": [["Nb", "2a", 0, 0, 0], ["Nb", "4i", 0, 0, 0.3343], ["Nb", "4j", 0.5, 0, 0.1724], ["Ru", "4h", 0, 0.2498, 0.5], ["Ru", "8l", 0, 0.2514, 0.1567], ["Al", "2d", 0.5, 0, 0.5]], "relaxed_in": "r²SCAN", "before_relaxation": {"source": "a calculated one from the Alexandria database", "space_group": "Immm", "cell": {"a": 4.45, "b": 6.16, "c": 13.736}, "sites": [["Nb", "2a", 0, 0, 0], ["Nb", "4i", 0, 0, 0.333], ["Nb", "4j", 0.5, 0, 0.1718], ["Ru", "4h", 0, 0.2487, 0.5], ["Ru", "8l", 0, 0.2523, 0.1566], ["Al", "2d", 0.5, 0, 0.5]]}}, "values": {"formation_energy_eV_per_atom": -0.391, "energy_above_hull_meV_per_atom": 65, "cohesive_energy_eV_per_atom": 6.52, "band_gap_eV": 0.0, "states_at_fermi_level_per_eV_per_atom": 0.76, "unenhanced_sommerfeld_coefficient_mJ_per_K2_per_mol_of_atoms": 1.78, "density_g_per_cm3": 9.89, "volume_Å3_per_atom": 15.37, "magnetic_order": "none", "dimensions_of_bonding": 3, "is_polar": false, "nearest_neighbours_Å": {"Nb–Ru": 2.63, "Ru–Al": 2.63}, "neighbours": {"Nb1": "8 Ru (4 at 2.63 and 4 at 2.69 Å), 2 Al at 3.06 Å and 4 Nb at 3.23 Å", "Nb2": "8 Ru (4 at 2.68, 2 at 2.73 and 2 at 2.87 Å) and 4 Nb (2 at 3.06 and 2 at 3.12 Å)", "Nb3": "8 Ru (4 at 2.70, 2 at 2.79 and 2 at 2.81 Å) and 6 Nb (2 at 3.06, 2 at 3.12 and 2 at 3.23 Å)", "Ru1": "2 Al at 2.68 Å, 6 Nb (2 at 2.69, 2 at 2.73 and 2 at 2.81 Å) and 6 Ru (2 at 3.06 and 4 at 3.07 Å)", "Ru2": "1 Al at 2.63 Å, 7 Nb at 2.63 to 2.87 Å and 4 Ru (1 at 3.04, 2 at 3.07 and 1 at 3.08 Å)", "Al": "8 Ru (4 at 2.63 and 4 at 2.68 Å) and 2 Nb at 3.06 Å"}, "lowest_mixture_of_other_formulas": [{"formula": "NbRu", "space_group": "Immm", "share_of_atoms": 0.667, "formation_energy_eV_per_atom": -0.309, "structure_is_by_analogy": true}, {"formula": "Ru2NbAl", "space_group": "Fm-3m", "share_of_atoms": 0.333, "formation_energy_eV_per_atom": -0.749, "structure_is_from": "the Materials Project"}], "energy_above_that_mixture_meV_per_atom": 65}, "notes_on_the_results": {"notes": ["No lower state came from starting with parallel or opposed spins. The first, coarse run had moments, which died in the relaxation."]}, "run_times": {"relaxation_and_ground_state": ["The learned potential PET-MAD, first guess at the structure, which DFT may not use (12 atoms): 11 s on 4 vCPUs (Intel Xeon).", "r²SCAN single point, 18 runs (12 atoms): from 11 s (240 k-points, light settings) to 40 s (200 k-points, spin-polarised, light settings) on 4 vCPUs, summing to 6.8 min.", "r²SCAN single point, 3 runs (spin-polarised, light settings): from 8 s (12 atoms, 200 k-points) to 24 s (24 atoms, 120 k-points) on 16 vCPUs (AMD EPYC), summing to 55 s.", "r²SCAN relaxation, 2 runs (12 atoms, 192 k-points, spin-polarised, 10 steps): 22 to 26 s each on 16 vCPUs (AMD EPYC).", "r²SCAN single point with band energies (12 atoms, 240 k-points, bands at 220 k-points): 11 s on 16 vCPUs (Intel Xeon).", "Together these used 58 vCPU-minutes."]}}